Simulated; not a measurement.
{"series": "Responses to fields and strains: HfO2 with n Al on cation sites, n Gd on cation sites and n anion vacancies, in a cell of 32 formula units, stress-free", "what_changes": "the number n", "about": "These values are gathered from the members' own records, and the series may have further members that aren't given here. A pair of members is compared in the methods that have both. The methods disagree on it if two put it in opposite orders, each by more than any stated margin, and it's otherwise too close to tell if one is within that margin. Signs are counted likewise. A percentage is null where the mean size is within the margin. Agreement between methods doesn't show that they're right.", "quantities": [{"quantity": "the polar phase's mean static permittivity", "methods_and_checks": ["DFT, for one domain at 0 K, from structures that the learned potential PET-MAD proposed. Each functional has its own relaxations. Against measurements, the static permittivity of stress-free cells in r²SCAN+rVV10 had errors of −31 to +145% (8 values) in HfO2 and its alloys and −11 to +27% (6 values) in ZrO2 and its alloys."], "members": [{"member": "n = 0 (Hf32O64)", "r²SCAN+rVV10": 20.9, "r²SCAN": 21.6, "PBEsol": 22.3, "LDA": 21.1, "HSE06": 20.8}, {"member": "n = 1 (Hf30AlGdO63)", "r²SCAN+rVV10": 21.1, "r²SCAN": 21.9, "PBEsol": 22.5, "LDA": 21.3, "HSE06": 21.2}, {"member": "n = 2 (Hf28Al2Gd2O62)", "note": "In every method the polar cell lies 41 to 43% of the way from the pure phase to the tetragonal phase, so its piezoelectric constants can be far from an undistorted one's. In r²SCAN and HSE06 the polar cell would deform if it were wholly free, so its permittivity is only that of a held cell.", "r²SCAN+rVV10": 28.2, "PBEsol": 29.4, "HSE06": 26.3}]}, {"quantity": "the polar phase's e33, in C/m²", "methods_and_checks": ["DFT, for one domain at 0 K, from structures that the learned potential PET-MAD proposed. Each functional has its own relaxations. Signs are for an axis along the polarisation, as counted from the fluorite structure. This quantity wasn't checked against measurements in HfO2 or ZrO2."], "members": [{"member": "n = 0 (Hf32O64)", "r²SCAN+rVV10": -1.4, "r²SCAN": -1.27, "PBEsol": -1.34, "LDA": -1.47, "HSE06": -1.3}, {"member": "n = 1 (Hf30AlGdO63)", "r²SCAN+rVV10": -1.45, "r²SCAN": -1.35, "PBEsol": -1.39, "LDA": -1.52, "HSE06": -1.38}, {"member": "n = 2 (Hf28Al2Gd2O62)", "note": "In every method the polar cell lies 41 to 43% of the way from the pure phase to the tetragonal phase, so its piezoelectric constants can be far from an undistorted one's. In r²SCAN and HSE06 the polar cell would deform if it were wholly free.", "PBEsol": -0.71}]}, {"quantity": "the polar phase's d33 with its plane clamped, in pm/V", "methods_and_checks": ["DFT, for one domain at 0 K, from structures that the learned potential PET-MAD proposed. Each functional has its own relaxations. Signs are for an axis along the polarisation, as counted from the fluorite structure. This quantity wasn't checked against measurements in HfO2 or ZrO2."], "members": [{"member": "n = 0 (Hf32O64)", "r²SCAN+rVV10": -3.42, "r²SCAN": -3.1, "PBEsol": -3.42, "LDA": -3.64, "HSE06": -3.11}, {"member": "n = 1 (Hf30AlGdO63)", "r²SCAN+rVV10": -3.67, "r²SCAN": -3.44, "PBEsol": -3.69, "LDA": -3.86, "HSE06": -3.49}, {"member": "n = 2 (Hf28Al2Gd2O62)", "note": "In every method the polar cell lies 41 to 43% of the way from the pure phase to the tetragonal phase, so its piezoelectric constants can be far from an undistorted one's. In r²SCAN and HSE06 the polar cell would deform if it were wholly free. The polar phase's softest strain has a modulus of 14 GPa in r²SCAN+rVV10 and 2 GPa in PBEsol, so the constants d that involve it are uncertain.", "PBEsol": -9.37}]}, {"quantity": "the tetragonal phase's mean static permittivity", "methods_and_checks": ["DFT, for one domain at 0 K, from structures that the learned potential PET-MAD proposed. Each functional has its own relaxations. Against measurements, the static permittivity of stress-free cells in r²SCAN+rVV10 had errors of −31 to +145% (8 values) in HfO2 and its alloys and −11 to +27% (6 values) in ZrO2 and its alloys."], "members": [{"member": "n = 0 (Hf32O64)", "r²SCAN+rVV10": 79.6, "r²SCAN": 122.1, "PBEsol": 85.4, "LDA": 56.2, "HSE06": 81.3}, {"member": "n = 1 (Hf30AlGdO63)", "note": "In every method the tetragonal cell has distorted with the cell's own period, and only 34 to 57% of the Hf and Zr that could have eight bonds keep them. That can halve its permittivity. The tetragonal phase's ions don't respond linearly to fields of ±1 MV/cm in r²SCAN+rVV10, so its linear values may hold only for much smaller ones.", "r²SCAN+rVV10": 34.1, "r²SCAN": 30.3, "PBEsol": 36.0, "LDA": 35.6, "HSE06": 28.3}, {"member": "n = 2 (Hf28Al2Gd2O62)", "note": "In every method the tetragonal cell has distorted with the cell's own period, and only 33 to 38% of the Hf and Zr that could have eight bonds keep them. That can halve its permittivity.", "r²SCAN+rVV10": 25.8, "LDA": 27.2, "HSE06": 25.4}]}, {"quantity": "the monoclinic phase's mean static permittivity", "methods_and_checks": ["DFT, for one domain at 0 K, from structures that the learned potential PET-MAD proposed. Each functional has its own relaxations. Against measurements, the static permittivity of stress-free cells in r²SCAN+rVV10 had errors of −31 to +145% (8 values) in HfO2 and its alloys and −11 to +27% (6 values) in ZrO2 and its alloys."], "members": [{"member": "n = 0 (Hf32O64)", "r²SCAN+rVV10": 17.3, "r²SCAN": 17.6, "PBEsol": 18.2, "LDA": 17.5, "HSE06": 17.0}, {"member": "n = 1 (Hf30AlGdO63)", "r²SCAN+rVV10": 17.4, "r²SCAN": 17.8, "PBEsol": 18.6, "LDA": 17.7, "HSE06": 17.1}, {"member": "n = 2 (Hf28Al2Gd2O62)", "r²SCAN+rVV10": 18.0, "r²SCAN": 18.4, "PBEsol": 18.4, "LDA": 17.5, "HSE06": 17.2}], "agreement": {"margin": 0.2, "all methods": {"on_each_member's_sign": {"agree": 3, "disagree": 0}, "on_each_pair's_order": {"agree": 0, "disagree": 0, "too_close_to_tell": 3}}, "r²SCAN against r²SCAN+rVV10": {"on_each_member's_sign": {"agree": 3, "disagree": 0}, "on_each_pair's_order": {"agree": 2, "disagree": 0, "too_close_to_tell": 1}, "mean_difference": 0.367, "mean_absolute_difference_as_percent_of_the_mean_size": 2.1, "mean_absolute_difference_in_changes_between_members_as_percent_of_their_mean_size": 14.3}, "PBEsol against r²SCAN+rVV10": {"on_each_member's_sign": {"agree": 3, "disagree": 0}, "on_each_pair's_order": {"agree": 0, "disagree": 0, "too_close_to_tell": 3}, "mean_difference": 0.833, "mean_absolute_difference_as_percent_of_the_mean_size": 4.7, "mean_absolute_difference_in_changes_between_members_as_percent_of_their_mean_size": 114.3}, "LDA against r²SCAN+rVV10": {"on_each_member's_sign": {"agree": 3, "disagree": 0}, "on_each_pair's_order": {"agree": 0, "disagree": 0, "too_close_to_tell": 3}, "mean_difference": 0.0, "mean_absolute_difference_as_percent_of_the_mean_size": 1.9, "mean_absolute_difference_in_changes_between_members_as_percent_of_their_mean_size": 114.3}, "HSE06 against r²SCAN+rVV10": {"on_each_member's_sign": {"agree": 3, "disagree": 0}, "on_each_pair's_order": {"agree": 0, "disagree": 0, "too_close_to_tell": 3}, "mean_difference": -0.467, "mean_absolute_difference_as_percent_of_the_mean_size": 2.7, "mean_absolute_difference_in_changes_between_members_as_percent_of_their_mean_size": 71.4}}}]}